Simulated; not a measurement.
{"formula": "CaZnTi2O6", "space_group": "C2/c", "property": "Seebeck coefficient against doping and temperature", "of": {"carriers": "holes"}, "method": {"name": "Boltzmann equation at a constant relaxation time, on r²SCAN's bands with spin–orbit coupling", "program": "The DFT code and BoltzTraP2 26.3.1", "known_error": "In our only tests with gaps over 1 eV in r²SCAN, on three oxides and TiCoSb, whose gaps reach 2.2 eV, it fell short of all 14 measured coefficients, typically by a third."}, "notes": ["BoltzTraP2 interpolated the bands from 209 k-points that symmetry leaves distinct, and misses further points near the edges by about 2 meV.", "Each mass is that of one parabolic band with as many holes and the same conductivity or Seebeck coefficient.", "The values without an axis are for grains of all orientations side by side. In so low a symmetry the axes are the conductivity's principal ones, which are found anew at each doping and temperature.", "While one sign of carrier conducts, the coefficient depends on how the relaxation time changes with energy, and not on its length. The second set of values has scattering in proportion to the density of states, which in doped crystals missed measurements by more, nearly always falling short, and sometimes had the wrong sign.", "Doping only moves the Fermi level in the static crystal's bands, which is crude at 10²¹ per cm³. Phonon drag and polarons are left out, and whether the crystal can be so doped or so heated isn't calculated.", "The remaining notes are on the crystal's structure and ground state.", "In a wide-gap oxide of Ti, V, Nb, Ta, Mo or W, the gap in r²SCAN is typically 0 to 15% below the measured edge of absorption, by our tests."], "caution": "Some of these results are doubtful; see the notes after them.", "values": {"net_doping_per_cm3": [1e+18, 1e+19, 1e+20, 1e+21], "seebeck_coefficient_microvolt_per_K": {"300 K": [667, 469, 274, 106], "600 K": [758, 560, 362, 174], "900 K": [809, 610, 413, 219]}, "seebeck_coefficient_with_scattering_by_density_of_states_microvolt_per_K": {"300 K": [603, 405, 211, 45], "600 K": [697, 499, 302, 117], "900 K": [753, 554, 357, 165]}, "seebeck_coefficient_by_axis_microvolt_per_K": {"best conducting": {"300 K": [667, 469, 275, 112], "600 K": [761, 562, 365, 177], "900 K": [808, 609, 411, 217]}, "second": {"300 K": [673, 475, 279, 99], "600 K": [759, 561, 363, 173], "900 K": [818, 620, 423, 232]}, "third": {"300 K": [657, 459, 263, 78], "600 K": [736, 538, 341, 152], "900 K": [804, 606, 409, 221]}}, "conductivity_over_relaxation_time_1e18_per_ohm_m_s": {"300 K": [0.0083, 0.082, 0.8, 6.2], "600 K": [0.0053, 0.053, 0.52, 4.5], "900 K": [0.0038, 0.038, 0.38, 3.4]}, "conductivity_over_relaxation_time_by_axis_1e18_per_ohm_m_s": {"best conducting": {"300 K": [0.018, 0.18, 1.8, 14], "600 K": [0.012, 0.12, 1.2, 10], "900 K": [0.0087, 0.087, 0.86, 7.9]}, "second": {"300 K": [0.0033, 0.033, 0.32, 2.5], "600 K": [0.0022, 0.022, 0.21, 1.8], "900 K": [0.0016, 0.016, 0.16, 1.4]}, "third": {"300 K": [0.0033, 0.032, 0.32, 2.3], "600 K": [0.0018, 0.018, 0.18, 1.4], "900 K": [0.0012, 0.012, 0.12, 1.1]}}, "fermi_level_below_the_valence_band_top_eV": {"300 K": [-0.14, -0.08, -0.02, 0.07], "600 K": [-0.35, -0.23, -0.11, 0.03], "900 K": [-0.58, -0.4, -0.22, -0.03]}, "conductivity_mass_in_electron_masses": {"300 K": [3.4, 3.4, 3.5, 4.5], "600 K": [5.3, 5.3, 5.4, 6.3], "900 K": [7.3, 7.3, 7.4, 8.2]}, "seebeck_mass_in_electron_masses": {"300 K": [3.8, 3.8, 3.8, 3.9], "600 K": [3.9, 3.9, 3.9, 3.8], "900 K": [3.8, 3.8, 3.8, 3.8]}, "highest_power_factor_over_relaxation_time_1e10_W_per_m_K2_s": {"300 K": 8.2, "600 K": 14, "900 K": 17}, "doping_at_that_power_factor_per_cm3": {"300 K": 4e+20, "600 K": 9e+20, "900 K": 1e+21}, "seebeck_coefficient_at_that_power_factor_microvolt_per_K": {"300 K": 161, "600 K": 180, "900 K": 219}, "gap_of_these_bands_eV": 3.87}, "structure": {"cell": {"a": 9.318, "b": 10.58, "c": 6.095, "beta": 114.59}, "sites": [["Ca", "4e", 0, 0.1013, 0.25], ["Zn", "4e", 0, 0.7995, 0.25], ["Ti", "8f", 0.1505, 0.4185, 0.1846], ["O", "8f", 0.1033, 0.2602, 0.0761], ["O", "8f", 0.1161, 0.4509, 0.4613], ["O", "8f", 0.1348, 0.0752, 0.6763]], "relaxed_in": "r²SCAN", "starting_structure": "a calculated one from the Alexandria database"}, "ground_state": {"method": "r²SCAN", "program": "dft", "energy_above_hull_meV_per_atom": 58, "magnetic_order": "none"}, "notes_on_the_results": {"notes": ["The bands have a gap of 3.87 eV, against a gap of 3.87 eV without spin–orbit coupling.", "Within 0.3 eV of their top, the valence bands have maxima at the zone-boundary point k = (0, 1, 0) (one valley), at a point near k = (0.22, 0.02, −0.08) (2 valleys, 0.23 eV lower), at a point near k = (0.2, 0, 0.38) (2 valleys, 0.26 eV lower) and at Γ (one valley, 0.26 eV lower). Here k is in the reciprocal axes of the conventional cell. Valleys with a barrier of under 15 meV between them count as one.", "The highest power factor is sought among the dopings of 10¹⁷ to 10²¹ per cm³ that give the coefficient the carriers' own sign, and leave the Fermi level within 0.5 eV of the gap. At 900 K it is still rising at one of those limits."]}, "run_times": {"this_property": ["r²SCAN+SOC single point with band energies, 2 runs (20 atoms, 36 k-points): 17 s (bands at 46 k-points) and 2.5 min (bands at 199 k-points) on 16 vCPUs.", "BoltzTraP2, band interpolation and Boltzmann transport (20 atoms, 22 bands, 209 irreducible k-points): 6 s on 4 vCPUs (Intel Xeon).", "BoltzTraP2, band interpolation and search for valleys (20 atoms, 22 bands, 209 irreducible k-points): 2 s on 4 vCPUs (Intel Xeon).", "Together these used 46 vCPU-minutes."]}}